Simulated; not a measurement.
{"formula": "CoCr(BO3)2", "space_group": "R-3", "property": "effective masses", "method": {"name": "r²SCAN+U without spin–orbit coupling or phonons, as the bare bands' conductivity masses, averaged over each edge's carriers at 300 K", "program": "The DFT code and BoltzTraP2 26.3.1"}, "notes": ["A carrier's mass is the harmonic mean over directions.", "The distance to the next band is the least at one k-point, among the states within 0.1 eV of the edge.", "The masses are averaged over magnetic domains.", "The moments are held in their order, which a real crystal may have lost at 300 K. Another order, even of nearly the same energy, can halve or double a heavy mass.", "These masses can depend strongly on the U, and with the same U two codes differed by a quarter in one of our tests. Real carriers in such a crystal may hop as small polarons, which are left out.", "The remaining notes are on the crystal's structure and ground state.", "In our tests on oxides, the gap in r²SCAN with a U missed measured ones by 0.5 eV on average, and was about as often too wide as too narrow.", "r²SCAN+U can choose the wrong magnetic order, or give one to a crystal that really has none."], "caution": "Some of these results are doubtful; see the notes after them.", "structure": {"cell": {"a": 4.525, "c": 14.041}, "sites": [["Co", "3a", 0, 0, 0], ["Cr", "3b", 0, 0, 0.5], ["B", "6c", 0, 0, 0.2535], ["O", "18f", 0.0059, 0.3067, 0.748]], "relaxed_in": "r²SCAN+U (U = 2.3 eV on Co and 1 eV on Cr)", "starting_structure": "a calculated one from the Open Quantum Materials Database"}, "values": {"electron_mass_mₑ": 3.0, "electron_masses_by_direction_mₑ": {"in the ab plane": 3.3, "along c": 2.4}, "electron_density_of_states_mass_mₑ": 5.1, "effective_density_of_conduction_states_at_300_K_per_cm3": 2.9e+20, "distance_to_the_next_conduction_band_of_its_spin_eV": 0.05, "hole_mass_mₑ": 4.7, "hole_masses_by_direction_mₑ": {"in the ab plane": 6.3, "along c": 3.1}, "hole_density_of_states_mass_mₑ": 6.7, "effective_density_of_valence_states_at_300_K_per_cm3": 4.3e+20, "distance_to_the_next_valence_band_of_its_spin_eV": 0.18}, "ground_state": {"method": "r²SCAN+U", "program": "dft", "energy_above_hull_meV_per_atom": 30, "magnetic_order": "antiferromagnetic"}, "notes_on_the_results": {"notes": ["The gap of these bands, 2.13 eV, is well under HSE06's, 3.55, but HSE06 can overstate the gaps of such compounds, so either may be the nearer.", "The magnetic cell is twice as large as the crystal's primitive cell. That folds the bands, so the next band can be the same one, brought from another wavevector."], "on_the_method": {"known_error": "We have no test on magnets or on bands as narrow as its holes', whose masses depend strongly on the functional and the U, and whose real carriers often hop as small polarons."}}, "run_times": {"this_property": ["r²SCAN+U single point with band energies, 6 runs (20 atoms, 224 k-points, spin-polarised): from 93 s (bands at 162 k-points) to 2.3 min (bands at 152 k-points) on 16 vCPUs (AMD EPYC), summing to 12 min.", "BoltzTraP2, band interpolation and Boltzmann transport (20 atoms, 14 bands, 580 irreducible k-points): 17 s on 4 vCPUs (AMD EPYC).", "Together these used 3.2 vCPU-hours."]}}